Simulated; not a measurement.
{"formula": "Mg2Ag8Zn", "space_group": "Imm2", "property": "orbital make-up of the electronic states", "method": {"name": "r²SCAN, with Löwdin's projections of the states", "program": "our DFT code", "known_error": "In our tests on 61 crystals, our DFT code and VASP agreed within 0.05 eV on a centre and 1 point on a share nine times in ten, but another choice of orbitals often changes a share by 10 to 60% of itself, and typically moves a centre by 0.1 eV, or by 0.3 for an early metal's d and 0.7 for a metal's p."}, "notes": ["Our DFT code projects the states on free atoms' orbitals, made orthogonal by Löwdin's method, and our own script averages over energy, so counts and shares are approximate.", "A shell's centre is the mean energy of the middle 80% of its filled states, over all its element's atoms, and its marks are the means around their 10% and 90% points. Its count includes its share of the bonds, so a formally empty shell has one too.", "In our tests against measurement (in arXiv:1505.05245 and arXiv:2007.11150), r²SCAN put the d states of Zn and Cd 1.6 to 3.2 eV too high.", "Energies are from the Fermi level, and states are counted down to −12 eV, or −17 for Zn 3d. A shell may have gaps between its marks, so its centre is a mean and needn't be a level. Weight in a distant band can pull a mark far out, and the centre too.", "Densities of states are of both spins, and are converged to about 5%, except beside narrow peaks and in dips. Those at the Fermi level are averaged over about 0.1 eV, so beside a steep edge they take in its tail."], "caution": "Some of these results are doubtful; see the notes after them.", "values": {"filled_shells": {"Ag 4d": {"electrons_per_atom": 9.9, "centre_eV": -4.99, "lower_mark_eV": -6.2, "upper_mark_eV": -3.8}, "Zn 3d": {"electrons_per_atom": 10.0, "centre_eV": -7.53, "lower_mark_eV": -7.6, "upper_mark_eV": -6.9}}, "states_at_the_fermi_level_per_eV_per_atom": 0.31, "mean_states_per_eV_per_atom_in_ranges_from_the_fermi_level": {"−1.5 to 0 eV": 0.28, "−0.3 to 0 eV": 0.33, "0 to 0.3 eV": 0.29, "0 to 1.5 eV": 0.25}, "shares_at_the_fermi_level_percent": {"Ag 4d": 8, "the rest": 92}, "states_at_the_fermi_level_per_eV_per_atom_of_its_element": {"Ag 4d": 0.035, "Zn 3d": 0.004}}, "structure": {"cell": {"a": 4.517, "b": 11.874, "c": 7.252}, "sites": [["Mg", "4d", 0, 0.3531, 0], ["Ag", "2a", 0, 0, 0.5002], ["Ag", "2b", 0, 0.5, 0.288], ["Ag", "4d", 0, 0.1445, 0.815], ["Ag", "4d", 0, 0.2044, 0.2945], ["Ag", "4d", 0, 0.3584, 0.5937], ["Zn", "2a", 0, 0, 0.1155]], "relaxed_in": "r²SCAN", "starting_structure": "a calculated one from the Alexandria database"}, "ground_state": {"method": "r²SCAN", "program": "our DFT code", "energy_above_hull_meV_per_atom": 72, "magnetic_order": "none"}, "notes_on_the_results": {"notes": ["Within 1.5 eV of the Fermi level the density of states, per eV and atom and averaged over about 0.1 eV, is highest (0.33) at −0.15 eV. Within 1.5 eV of the Fermi level it is lowest (0.21) at +1.30 eV.", "The rest of the states lies in shells that aren't named, such as most elements' outer s, or in no orbital, as between the atoms. At the Fermi level it is so large that the named shells are a poor description. Most metals' empty p shells aren't projected on, so their neighbours' counts and shares take in part of that weight."]}, "run_times": {"this_property": ["Our DFT code, r²SCAN single point with density of states (11 atoms, 9×9×9 k-mesh, 16×16×16 k-mesh for the density of states): 1.8 min on 16 vCPUs (AMD EPYC)."]}}